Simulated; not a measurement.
{"material": "amorphous Si₈₈B₆Sr₆ oxide", "family": "silicate glasses and oxynitrides", "design": {"base": "Si", "second": "B", "second_percent": 6, "third": "Sr", "third_percent": 6, "fourth": null, "fourth_percent": 0, "nitrogen": 0}, "nominal_atomic_percent": {"B": 2.06, "O": 65.64, "Si": 30.24, "Sr": 2.06}, "method": "One cell of this glass, which learned potentials quenched from the melt and DFT then relaxed. One cell's values scatter about the glass's. Springs kept the hot anions from pairing. So fast a quench leaves more disorder than a real glass has, and the composition may really crystallise or unmix. VASP then calculated the cells in r²SCAN+rVV10 at one k-point, without spin. A cell counts as relaxed if no force is over 0.15 eV/Å. A learned potential proposes how the ions follow a strain or a field, and directions in which it slides are pinned. That can leave one cell's modulus a fifth too high. The moduli are Voigt's averages, an upper bound. Neighbours are counted within 1.32 times the cation's usual distance to its three nearest anions, and their means are over the cations. The mean bond length averages each kind of bond's median. The formation energy is from the elements' crystals and molecules, whose runs had their own cutoff and k-meshes, with no correction. The electrons' responses are plain r²SCAN's. The spectrum is of independent electrons on a finer mesh, with the empty bands raised by HSE06's shift. Tauc's line is fitted where α is 30,000 to 200,000 per cm, and no gap is given where it ends well below the cells' lowest transitions. The index is at 633 nm, from ε∞ in a finite field, with that spectrum's dispersion.", "check_against_measurements": {"summary": "Against measurements on dense films and bulk glasses of oxides and oxynitrides, this method's mean error, and its root-mean-square error in a change, were: density 1% low and 5% (45 cases); Young's modulus 18% low and 21% (29 cases); index 1% high and 3% (34 cases); dielectric constant κ 3% low and 37% (76 cases); Tauc gap 13% low and 23% (31 cases, and 1 with no value). Over amorphous materials of all sorts, they were 1% high and 2% for 50 bond lengths, and 1% high and 13% for 53 coordination numbers. No formation energy or thermal conductivity was compared.", "properties": {"density": {"bar": "met", "least_change_taken_as_resolved": "12%"}, "Young's modulus": {"bar": "missed, with an error in a change of 21% (23% among films), against a bar of 11% and 64% for predicting no change", "least_change_taken_as_resolved": "26%"}, "refractive index": {"bar": "missed, with an error in a change of 4.1% among films, against a bar of 3.5% and 19% for predicting no change", "least_change_taken_as_resolved": "7%"}, "dielectric constant κ": {"bar": "missed, with an error in a change of 37% (45% among films), against a bar of 15% and 90% for predicting no change", "least_change_taken_as_resolved": "57%"}, "Tauc gap": {"bar": "missed, with an error in a change of 23%, against a bar of 9% and 39% for predicting no change", "least_change_taken_as_resolved": "26%"}, "mean bond length": {"bar": "missed, with an error in a change of 2.7% among films, against a bar of 2% and 22% for predicting no change", "least_change_taken_as_resolved": "4%"}, "mean coordination number": {"bar": "missed, with an error in a change of 13% (15% among films), against a bar of 10% and 69% for predicting no change", "least_change_taken_as_resolved": "17%"}}}, "atoms_in_the_cell": {"B": 2, "O": 65, "Si": 30, "Sr": 2}, "density_g_per_cm3": 2.459, "youngs_modulus_gpa": 73.667, "mean_coordination": 4.265, "mean_bond_length_angstrom": 1.745, "formation_energy_ev_per_atom": -2.964, "static_dielectric_constant": 4.342, "refractive_index": 1.5, "tauc_gap_ev": 7.251, "bulk_modulus_gpa": 39.597, "shear_modulus_gpa": 30.954, "electronic_dielectric_constant": 2.224, "hse06_gap_between_levels_at_gamma_ev": 5.792, "failures": [], "structure_from_the_learned_potential": {"cubic_cell_side_angstrom": 11.257, "positions_angstrom": {"B": [[10.192, 7.6, 8.23], [8.79, 9.804, 8.647]], "O": [[10.094, 2.711, 4.237], [6.425, 5.645, 3.211], [3.895, 2.413, 5.89], [4.527, 9.617, 9.339], [6.079, 6.372, 0.82], [1.369, 5.744, 9.184], [8.493, 4.018, 9.018], [11.139, 0.867, 10.737], [1.717, 0.413, 1.164], [0.199, 8.096, 8.444], [8.627, 6.12, 1.773], [10.516, 5.054, 5.12], [5.907, 2.189, 0.158], [0.478, 9.603, 0.074], [11.006, 5.21, 2.492], [11.173, 9.402, 2.589], [1.475, 9.441, 4.707], [7.22, 8.163, 2.299], [5.313, 7.12, 9.55], [0.306, 0.498, 4.469], [11.215, 7.311, 4.077], [7.666, 6.122, 10.087], [7.632, 1.823, 2.059], [7.619, 10.343, 8.154], [9.885, 6.351, 7.891], [3.568, 2.662, 10.351], [5.137, 8.071, 7.214], [3.362, 4.896, 6.511], [4.19, 0.838, 8.628], [9.916, 1.895, 8.699], [6.246, 4.614, 6.525], [7.004, 8.568, 10.951], [9.229, 9.264, 0.849], [1.456, 6.596, 6.695], [6.066, 0.054, 6.285], [7.12, 10.636, 1.391], [7.525, 9.567, 5.023], [10.918, 7.284, 0.959], [3.591, 7.154, 5.165], [2.152, 10.905, 9.872], [7.821, 3.823, 0.302], [9.981, 5.101, 11.108], [3.65, 2.063, 1.696], [5.007, 4.209, 4.657], [8.792, 11.186, 3.442], [2.26, 2.424, 7.951], [1.152, 2.666, 5.621], [2.297, 0.336, 6.151], [10.127, 9.459, 5.039], [8.47, 1.377, 10.824], [7.961, 4.47, 4.685], [9.589, 10.584, 9.425], [2.754, 0.299, 3.553], [8.745, 0.286, 6.101], [6.167, 0.154, 3.678], [4.738, 3.408, 8.01], [1.252, 2.366, 2.948], [9.071, 8.508, 8.329], [7.448, 1.781, 7.793], [4.996, 9.241, 4.87], [9.329, 3.39, 6.673], [6.254, 6.785, 5.334], [1.739, 5.436, 4.375], [4.301, 0.219, 11.178], [2.853, 7.873, 8.543]], "Si": [[10.765, 8.876, 1.117], [8.52, 4.769, 10.466], [10.152, 5.904, 1.28], [7.433, 0.305, 7.107], [6.452, 7.063, 10.688], [4.404, 8.168, 8.662], [4.353, 1.812, 0.254], [1.471, 7.045, 8.321], [3.74, 2.416, 8.743], [7.464, 2.267, 0.51], [0.065, 8.893, 4.108], [9.37, 3.895, 5.11], [5.001, 7.78, 5.6], [1.765, 11.024, 4.731], [3.776, 10.979, 9.725], [7.084, 6.53, 2.114], [7.423, 0.343, 2.66], [0.343, 2.113, 4.281], [1.078, 11.074, 11.074], [7.643, 9.151, 1.076], [8.886, 10.45, 4.89], [6.109, 10.39, 4.94], [6.365, 5.102, 4.799], [9.744, 0.851, 9.955], [4.694, 3.873, 6.326], [8.707, 2.756, 8.022], [0.203, 5.734, 3.975], [2.577, 6.004, 5.667], [2.358, 1.314, 2.332], [2.456, 1.95, 6.379]], "Sr": [[0.346, 4.339, 7.726], [7.486, 6.456, 7.544]]}}, "structure_relaxed_by_dft": {"cubic_cell_side_angstrom": 11.199, "positions_angstrom": {"B": [[10.124, 7.578, 8.158], [8.687, 9.749, 8.646]], "O": [[10.036, 2.642, 4.203], [6.381, 5.578, 3.119], [3.885, 2.389, 5.91], [4.534, 9.58, 9.24], [6.048, 6.365, 0.742], [1.328, 5.735, 9.126], [8.467, 3.997, 8.952], [11.126, 0.886, 10.643], [1.742, 0.413, 1.165], [0.188, 8.087, 8.364], [8.59, 6.146, 1.713], [10.438, 4.986, 5.091], [5.915, 2.174, 0.194], [0.492, 9.568, 0.079], [10.919, 5.134, 2.466], [11.165, 9.359, 2.617], [1.462, 9.335, 4.779], [7.131, 8.142, 2.277], [5.353, 7.112, 9.397], [0.311, 0.447, 4.51], [11.125, 7.237, 4.058], [7.684, 6.144, 9.982], [7.655, 1.878, 2.093], [7.496, 10.283, 8.181], [9.825, 6.326, 7.805], [3.564, 2.645, 10.364], [5.105, 8.066, 7.082], [3.334, 4.884, 6.493], [4.236, 0.879, 8.605], [9.841, 1.851, 8.615], [6.221, 4.598, 6.466], [7.0, 8.575, 10.866], [9.202, 9.209, 0.901], [1.422, 6.568, 6.621], [5.959, 0.029, 6.268], [7.114, 10.634, 1.388], [7.438, 9.508, 4.996], [10.921, 7.249, 0.978], [3.543, 7.099, 5.069], [2.183, 10.861, 9.811], [7.78, 3.868, 0.293], [9.967, 5.087, 11.014], [3.692, 2.007, 1.766], [4.944, 4.184, 4.62], [8.763, 11.131, 3.466], [2.255, 2.418, 7.973], [1.134, 2.623, 5.645], [2.308, 0.305, 6.189], [10.043, 9.365, 5.051], [8.472, 1.42, 10.804], [7.895, 4.398, 4.596], [9.489, 10.52, 9.429], [2.75, 0.224, 3.578], [8.65, 0.249, 6.132], [6.144, 0.212, 3.666], [4.719, 3.455, 8.011], [1.272, 2.314, 2.981], [8.988, 8.47, 8.278], [7.332, 1.771, 7.785], [4.916, 9.21, 4.746], [9.229, 3.329, 6.609], [6.204, 6.753, 5.218], [1.716, 5.349, 4.328], [4.327, 0.198, 11.14], [2.852, 7.821, 8.453]], "Si": [[10.747, 8.839, 1.143], [8.499, 4.779, 10.379], [10.12, 5.88, 1.25], [7.312, 0.285, 7.113], [6.457, 7.072, 10.569], [4.397, 8.146, 8.542], [4.367, 1.787, 0.308], [1.45, 7.022, 8.243], [3.744, 2.443, 8.751], [7.465, 2.309, 0.54], [0.06, 8.816, 4.131], [9.294, 3.829, 5.054], [4.948, 7.747, 5.476], [1.771, 10.916, 4.778], [3.806, 10.937, 9.673], [7.031, 6.509, 2.055], [7.417, 0.388, 2.667], [0.344, 2.058, 4.296], [1.109, 11.03, 11.01], [7.609, 9.137, 1.076], [8.817, 10.376, 4.906], [6.031, 10.354, 4.893], [6.317, 5.058, 4.716], [9.704, 0.852, 9.909], [4.666, 3.866, 6.306], [8.619, 2.72, 7.967], [0.181, 5.663, 3.943], [2.542, 5.954, 5.608], [2.381, 1.265, 2.369], [2.447, 1.924, 6.407]], "Sr": [[0.288, 4.291, 7.731], [7.435, 6.469, 7.433]]}}, "run_times": ["melt and quench on the learned potential PET-MAD-S 1.6 (with VASP's single points, to correct its pressure), 6 runs (99 atoms): 5,548 to 9,981 s each on 4 vCPUs (AMD EPYC).", "r²SCAN+rVV10 relaxation in VASP, 6 runs (99 atoms): 195 to 777 s each on 16 vCPUs (AMD EPYC).", "r²SCAN response to a field in VASP, 4 runs (99 atoms): 772 to 1,520 s each on 16 vCPUs (AMD EPYC, Intel Xeon).", "r²SCAN+rVV10 force constants in VASP, 4 runs (99 atoms): 392 to 786 s each on 16 vCPUs (AMD EPYC, Intel Xeon).", "r²SCAN+rVV10 elastic constants in VASP, 6 runs (99 atoms): 654 to 1,378 s each on 16 vCPUs (AMD EPYC, Intel Xeon).", "HSE06 levels in VASP, 4 runs (99 atoms): 118 to 239 s each on 16 vCPUs (AMD EPYC, Intel Xeon).", "r²SCAN optical spectrum in VASP, 4 runs (99 atoms): 479 to 695 s each on 16 vCPUs (AMD EPYC, Intel Xeon).", "r²SCAN response to a field in VASP (again, by damped steps, as the Born charges had missed their sum rule), 3 runs (99 atoms): 1,094 to 2,469 s each on 16 vCPUs (AMD EPYC, Intel Xeon)."]}